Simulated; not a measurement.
{"formula": "La5Y3", "space_group": "Cmmm", "property": "Bader charges", "method": {"name": "r²SCAN, with Bader's analysis of the density", "program": "our DFT code", "known_error": "In our tests on over 100 crystals, our DFT code's and VASP's mean charges of an element differed by 0.01 e in the median, and by about 0.3 e at most, in perchlorates, where our DFT code's match a calculation with all the electrons."}, "notes": ["Sites are numbered by element in the order of the structure's list, and are given only where an element's atoms differ by 0.05 e or more.", "A Bader charge is not an oxidation state: in a salt it's usually smaller, and in an alloy it also counts how the atoms share the space.", "Our own script averages the atoms' charges, and gives any maximum of the density on a bond between two like atoms of a non-metal or metalloid to those atoms.", "Electrons between the atoms, as in an electride, count as an atom's unless the density has a maximum there."], "values": {"mean_charges_e": {"La": -0.05, "Y": 0.08}, "charges_of_unlike_sites_e": {"La1": -0.14, "La2": -0.03, "La3": -0.03, "Y1": 0.12, "Y2": 0.07}, "mean_basin_volumes_Å3": {"La": 37.3, "Y": 33.2}}, "structure": {"cell": {"a": 10.298, "b": 10.507, "c": 5.292}, "sites": [["La", "2a", 0, 0, 0], ["La", "4e", 0.25, 0.25, 0], ["La", "4h", 0.2526, 0, 0.5], ["Y", "2b", 0.5, 0, 0], ["Y", "4j", 0, 0.2529, 0.5]], "relaxed_in": "r²SCAN", "starting_structure": "a calculated one from the Alexandria database"}, "ground_state": {"method": "r²SCAN", "program": "our DFT code", "energy_above_hull_meV_per_atom": 40, "magnetic_order": "none"}, "run_times": {"this_property": ["Our DFT code, r²SCAN single point with Bader charges (8 atoms, 300 k-points): 37 s on 4 vCPUs (AMD EPYC)."]}}